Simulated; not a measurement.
{"formula": "HgCdS2", "space_group": "Pmn2_1", "property": "point defect", "of": {"defect": "Sm on Hg's site"}, "method": {"name": "HSE06 supercell at one k-point, with the atoms held where r²SCAN+rVV10 left them after a search in PBEsol, and corrected for its size, with the 4f electrons of Sm held in the core, as many as Sm³⁺ has", "program": "VASP 6.6.1, with our DFT code for the band gap and the permittivities, and pydefect 0.10.1 for the correction", "known_error": "This sort of defect wasn't checked systematically, but donors' levels deeper than 0.1 eV were 0.3 eV from measured ones on average, and anion vacancies' 0.5 eV; any level at which the 4f shell of Sm gains or loses an electron is missing, and so is any charge that needs one."}, "notes": ["Charges from +1 to −1 were calculated, in a supercell of 48 atoms whose images lie 9.9 Å apart. There, at one mean-value k-point, away from Γ, VASP relaxed nine defect structures with PBEsol, and then, with r²SCAN+rVV10, the best at each charge that the defect held. A relaxation stops, often at its first step in the second functional, once it is predicted to gain under 4 meV more in the first or 8 meV in the second, and that gain is counted. One that runs out of steps may have up to 50 meV left. The size correction (after Kumagai and Oba) uses a static permittivity of 12.4 to 14.1 by axis.", "Only the nearest neighbours are listed, so longer bonds may be left out.", "A shallow level's depth isn't the hybrid's own, since the model takes its mass and permittivity from the study in r²SCAN.", "The remaining notes are on the crystal's structure and ground state.", "Without spin–orbit coupling, a narrow gap in r²SCAN+rVV10 of a compound of Sb, Te, Hg or Tl can be too wide as well as too narrow."], "caution": "Some of these results are doubtful; see the notes after them.", "values": {"host_band_gap_eV": 1.24, "stable_charges": [1, 0], "transition_levels": [{"charges": "+1/0", "above_valence_band_eV": 1.24, "below_conduction_band_eV": 0.0, "kind": "shallow donor"}]}, "structure": {"cell": {"a": 4.162, "b": 7.18, "c": 6.78}, "sites": [["Hg", "2a", 0, 0.0849, 0], ["Cd", "2a", 0, 0.4174, 0.4981], ["S", "2a", 0, 0.0846, 0.6222], ["S", "2a", 0, 0.4207, 0.1242]], "relaxed_in": "r²SCAN+rVV10", "starting_structure": "a calculated one from the Alexandria database"}, "ground_state": {"method": "r²SCAN+rVV10", "program": "our DFT code", "energy_above_hull_meV_per_atom": 25, "magnetic_order": "none"}, "notes_on_the_results": {"notes": ["VASP then ran HSE06 on two of the defect's structures and on the perfect cell, with the atoms held. Those are the states that were stable in r²SCAN or might become so, and the hybrid hasn't tested any other charge. The valence-band top is the perfect cell's highest level, moved by r²SCAN's step from its k-point to the true top, and the gap of 1.2 eV is HSE06's by our DFT code. These values leave out spin–orbit coupling, which narrows the ground state's gap by 0.02 eV.", "As the Fermi level rises through the gap, the defect's charge goes from +1 to 0. (+1/0) is shallow: no deeper state of its electron was found, and a hydrogen-like model with a calculated band mass of 0.11 free-electron masses binds it by under 0.01 eV. No negative state was found to be stable in the gap.", "Counting from the valence-band top, the study from r²SCAN+rVV10's energies, in the same gap, has (+1/0) shallow, under 0.01 eV from the conduction-band bottom by a hydrogen-like model.", "At a charge of +1, it has 4 S at 2.65 Å, where Hg had 4 S at 2.55 Å.", "In HSE06 some of the charge is in a band at a charge of 0, so that state is left out.", "The 4f electrons of Sm are held in the core, so any band edge, level or trapping that they would bring is left out. At a charge of −1 the extra electrons spread widely from each of the search's usual starting structures that settled in PBEsol, whose conduction band lies too low. So four distorted starting structures were relaxed again at a k-point where that band lies 0.94 eV higher. The lowest structure that kept those electrons localised was relaxed in r²SCAN+rVV10 at the usual k-point, and kept them there too.", "These further numbers aren't settled. A state at a charge of 0 isn't counted, since some of the charge is in a band. If it is counted, then by HSE06's own states, at +1 and 0, (+1/0) lies 0.85 eV inside the conduction band. The energy of so spread an electron depends on the cell. At its one k-point, the perfect crystal's lowest empty level lies 1.06 eV above the conduction-band bottom, and the electron gains up to 0.11 eV by exchange with itself."]}, "run_times": {"this_property": ["Our DFT code, r²SCAN single point, 2 runs (8 atoms): 9 s (54 k-points) and 19 s (180 k-points) on 4 vCPUs (AMD EPYC).", "Our DFT code, r²SCAN single point with band energies (8 atoms, 128 k-points, bands at 142 k-points): 17 s on 16 vCPUs (AMD EPYC).", "Our DFT code, r²SCAN single point with band energies, 2 runs (8 atoms, bands at 4 k-points): 15 s (108 k-points) and 17 s (128 k-points) on 4 vCPUs (AMD EPYC).", "Our DFT code, HSE06 single point (8 atoms, 108 k-points): 58 s on 16 vCPUs (AMD EPYC).", "Our DFT code, r²SCAN DFPT Γ-point phonons, permittivity and Born charges with their ground state (8 atoms, 180 k-points, further k-points of its own for the field's response): 65 s on 16 vCPUs (AMD EPYC).", "pydefect, finite-size charge corrections, 10 runs: 1 to 2 s each on 4 vCPUs (AMD EPYC), summing to 18 s.", "Its runs, timed or not, include those on the perfect crystal, and the semilocal search for the defect's structures."]}}